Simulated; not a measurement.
{"material": "amorphous Si₃N₄", "defect": "interstitial Au", "method": "These results are calculated by density functional theory, in the hybrid HSE06 unless a key names another functional. The film is modelled by 6 periodic cells, with no surface, which were chosen from 32 for a low energy, a wide gap and few dangling bonds. First learned NEP potentials quenched them from the melt at about 20 K/ps and a chosen density, with springs against gas molecules, and the learned PET-MAD-S 1.6 annealed those. r²SCAN then aged each by keeping whichever of over 100 local disturbances lowered it, and r²SCAN+rVV10 relaxed it to zero stress. Plain r²SCAN then relaxed its atoms once more. Each site is a random hollow of a cell. The film only relaxes about the defect, and isn't melted or annealed with it, so an impurity that was there during growth may be bonded otherwise. The search can move the defect by a bond or more, and to another place at each charge. Our plane-wave PAW DFT code relaxed each charge at fixed volume and spin, first in r²SCAN (500 eV) from distorted starts and from the neighbouring charges' structures, and then in HSE06 (450 eV) from the best of those, at Γ. Spin–orbit coupling and zero-point motion are left out. Charged cells have Kumagai and Oba's correction, and vertical levels that of Gake et al., both in our own code, with the film's dielectric constants from perturbation theory in r²SCAN, at Γ in one to three of its cells.", "known_error": "In our tests, mostly on vacancies, H and main-group guests in oxides and nitrides, a site's thermodynamic level in HSE06 moved by 0.05 eV in VASP at the same structures (root mean square), by 0.2 in a cell four times as large, and by 0.2 with 60% more starts, which moved a mean of six sites by 0.1. Most hardly moved, and a few by 1 eV or more. Those starts moved HSE06's vertical levels by 0.4 eV, and formation energies in both HSE06 and r²SCAN by 0.2, apart from two sites in Si₃N₄. Where we compared them, HSE06's gaps of such cells lay from about 1.5 eV under measured ones (SiO₂ and AlN) to about 1 over (Nb₂O₅), so whether a level near an edge is in a real film's gap isn't settled.", "check_against_measurements": "We found no measured level of an identified defect in an amorphous nitride. In HSE06, eleven vertical levels in amorphous oxides were 0.9 eV from measured absorption, photoemission and detrapping energies (root mean square), which misses our bar of 0.6, though an absorption also has the attraction that these leave out. The error in a change was 1.2 eV, against 2.1 for predicting none. HSE06's thermodynamic levels in two silicate glasses failed against redox potentials in melts: under 80% of pairs were in order, and changes were worse than predicting none. A melt compensates each charge and these cells don't, and the errors follow the defect's charge, by about 1 eV for each unit.", "definitions": "A level is the Fermi level at which two relaxed charges are equal in energy, whatever barrier lies between them. A vertical level keeps the atoms of its first charge, and has no attraction between electron and hole. Each method's edges are its own highest filled and lowest empty levels of the same cell with nothing added. They can be tail states, and they and the film's own traps can lie on the miscoordinated atoms that a fast quench leaves. U is the level at which a charge gains an electron less that at which it loses one. It is given only at sites where every carrier is on or beside the defect, and the spin on the Au changes in both steps with no bond between anions made or broken, so its mean needn't be the difference of the mean levels. A carrier counts as spread if under about half of it lies in a sphere of 15 atoms' volume. So small a cell can't hold a shallow, hydrogen-like state. A state with no unpaired electron is spin-restricted. Each method has its own state of each charge, which is the lowest that it found, except that one with a spread carrier has to be 0.7 eV lower to count, and one with a carrier trapped elsewhere 0.5 eV. Charges that weren't tried can be lower, as the film itself can trap further carriers. A bond is any contact within 0.45 Å of the covalent radii's sum that no third atom bridges at over 80°. Formation energies have the Fermi level at the method's own valence edge, and exchange atoms with fcc Au. They leave out what the glass itself gained, where undoing the defect shows a gain. If the Au held all the change, its formal valence would be the charge. An atom's spin or share is that in its Voronoi cell.", "charges_tried": ["+3", "+2", "+1", "0", "−1"], "site": "6 of 6", "place_angstrom": [6.46, 3.35, 4.1], "the_host_cells_atoms_by_number_of_bonds_in_r2scan": {"N": {"2": 1, "3": 60, "4": 3}, "Si": {"4": 46, "5": 2}}, "structure_before_relaxing_made_from_the_r2scan_host": {"lattice_angstrom": [[10.866, -0.088, 0.295], [-0.088, 10.494, 0.04], [0.295, 0.04, 10.724]], "positions_angstrom": {"N1": [0.56, 8.47, 8.02], "N2": [6.77, 1.31, 4.65], "N3": [5.46, 4.02, 6.15], "N4": [11.08, 0.32, 6.67], "N5": [6.6, 5.44, 7.87], "N6": [0.58, 2.93, 6.94], "N7": [1.44, 10.17, 0.39], "N8": [7.88, 6.0, 10.3], "N9": [8.5, 2.17, 2.71], "N10": [9.16, 0.1, 4.57], "N11": [7.4, 5.54, 5.11], "N12": [8.8, 4.0, 6.97], "N13": [10.14, 1.67, 0.5], "N14": [2.56, 9.46, 6.2], "N15": [0.53, 8.18, 5.36], "N16": [10.78, 8.97, 2.85], "N17": [2.85, 3.93, 5.92], "N18": [7.27, 5.29, 2.46], "N19": [3.77, 9.6, 8.88], "N20": [6.74, 8.08, 8.52], "N21": [9.9, 2.83, 4.82], "N22": [2.49, 5.02, 10.79], "N23": [3.82, 8.86, 0.98], "N24": [2.73, 0.16, 2.77], "N25": [8.17, 10.1, 2.03], "N26": [4.64, 6.51, 2.17], "N27": [5.17, 9.72, 3.69], "N28": [9.37, 2.07, 8.68], "N29": [5.74, 4.02, 1.01], "N30": [5.74, 1.39, 2.04], "N31": [5.2, 10.49, 7.02], "N32": [3.22, 2.82, 1.86], "N33": [2.08, 2.42, 10.16], "N34": [2.97, 1.57, 7.5], "N35": [4.16, 4.04, 8.75], "N36": [0.48, 3.46, 2.01], "N37": [10.99, 0.88, 2.86], "N38": [0.36, 0.39, 8.91], "N39": [8.87, 3.8, 0.54], "N40": [10.94, 6.4, 10.22], "N41": [3.0, 8.14, 3.52], "N42": [2.31, 6.0, 8.01], "N43": [2.71, 6.46, 5.18], "N44": [4.73, 4.79, 3.91], "N45": [5.19, 7.09, 4.96], "N46": [8.89, 6.88, 6.83], "N47": [2.33, 7.55, 10.11], "N48": [9.02, 7.32, 1.6], "N49": [9.65, 6.61, 4.09], "N50": [7.03, 9.1, 5.88], "N51": [7.68, 1.71, 10.8], "N52": [6.64, 2.66, 8.36], "N53": [9.05, 9.47, 7.54], "N54": [0.88, 6.53, 1.98], "N55": [0.31, 5.39, 5.89], "N56": [9.08, 8.6, 9.98], "N57": [6.46, 8.27, 0.68], "N58": [6.57, 10.36, 9.38], "N59": [4.82, 1.87, 10.21], "N60": [4.96, 6.52, 9.99], "N61": [7.26, 7.85, 3.43], "N62": [4.25, 1.96, 4.33], "N63": [1.7, 2.18, 4.42], "N64": [8.2, 1.24, 6.52], "Si65": [0.89, 9.34, 6.56], "Si66": [2.95, 9.13, 10.43], "Si67": [10.32, 6.74, 5.67], "Si68": [1.88, 3.47, 0.88], "Si69": [6.73, 0.32, 6.06], "Si70": [2.07, 5.41, 6.33], "Si71": [3.76, 9.37, 2.68], "Si72": [5.75, 5.49, 5.22], "Si73": [10.85, 1.45, 8.01], "Si74": [4.27, 3.53, 5.05], "Si75": [6.41, 1.53, 9.67], "Si76": [9.79, 2.87, 1.7], "Si77": [5.62, 3.99, 7.84], "Si78": [1.17, 6.35, 0.41], "Si79": [3.48, 2.45, 9.13], "Si80": [1.11, 10.22, 2.11], "Si81": [9.62, 10.22, 3.07], "Si82": [3.46, 5.54, 9.41], "Si83": [9.39, 6.96, 10.65], "Si84": [1.24, 7.14, 8.8], "Si85": [5.44, 9.52, 8.44], "Si86": [6.53, 6.42, 9.26], "Si87": [8.01, 6.3, 3.68], "Si88": [8.48, 1.75, 4.43], "Si89": [5.54, 5.07, 2.37], "Si90": [2.92, 1.78, 3.28], "Si91": [7.44, 4.7, 0.83], "Si92": [7.69, 8.43, 1.91], "Si93": [6.12, 8.46, 4.52], "Si94": [4.84, 7.47, 0.77], "Si95": [11.19, 2.34, 3.77], "Si96": [7.95, 5.44, 6.74], "Si97": [9.18, 2.37, 10.31], "Si98": [10.43, 7.3, 2.68], "Si99": [4.79, 2.54, 1.08], "Si100": [10.35, 3.78, 6.24], "Si101": [3.87, 6.66, 3.83], "Si102": [8.17, 2.56, 7.61], "Si103": [7.41, 8.99, 9.97], "Si104": [7.93, 8.29, 7.11], "Si105": [7.45, 1.14, 1.7], "Si106": [10.16, 9.35, 8.9], "Si107": [2.25, 8.09, 5.03], "Si108": [3.48, 10.44, 7.3], "Si109": [5.49, 0.96, 3.66], "Si110": [2.04, 2.47, 6.17], "Si111": [0.99, 1.05, 10.33], "Si112": [9.46, 0.06, 6.2], "Au113": [6.46, 3.35, 4.1]}}, "gap_in_hse06_ev": 3.91, "gap_in_r2scan_ev": 3.02, "levels": [{"charges": "+3/+2", "above_valence_edge_in_hse06_ev": -0.62, "below_conduction_edge_in_hse06_ev": 4.53, "above_valence_edge_in_r2scan_ev": -1.15, "notes_on_hse06": ["Here it lies below the valence edge, so charge +3 is at best metastable."]}, {"charges": "+2/+1", "above_valence_edge_in_hse06_ev": -0.21, "below_conduction_edge_in_hse06_ev": 4.12, "above_valence_edge_in_r2scan_ev": -0.65, "notes_on_hse06": ["Here it lies below the valence edge, so charge +2 is at best metastable."]}, {"charges": "+1/0", "above_valence_edge_in_hse06_ev": 2.72, "below_conduction_edge_in_hse06_ev": 1.19, "above_valence_edge_in_r2scan_ev": 2.03}, {"charges": "0/−1", "above_valence_edge_in_hse06_ev": 2.5, "below_conduction_edge_in_hse06_ev": 1.42, "above_valence_edge_in_r2scan_ev": 1.87}, {"charges": "+1/−1", "above_valence_edge_in_hse06_ev": 2.61, "below_conduction_edge_in_hse06_ev": 1.3, "above_valence_edge_in_r2scan_ev": 1.95}], "vertical_levels": [{"from_charge": "+3", "to_charge": "+2", "above_valence_edge_in_hse06_ev": 0.24, "below_conduction_edge_in_hse06_ev": 3.67}, {"from_charge": "+2", "to_charge": "+1", "above_valence_edge_in_hse06_ev": 0.71, "below_conduction_edge_in_hse06_ev": 3.2}, {"from_charge": "0", "to_charge": "+1", "above_valence_edge_in_hse06_ev": 1.52, "below_conduction_edge_in_hse06_ev": 2.39}, {"from_charge": "0", "to_charge": "−1", "above_valence_edge_in_hse06_ev": 3.51, "below_conduction_edge_in_hse06_ev": 0.4}, {"from_charge": "−1", "to_charge": "0", "above_valence_edge_in_hse06_ev": 1.45, "below_conduction_edge_in_hse06_ev": 2.47}], "u_by_charge_in_hse06_ev": {"+2": 0.41, "+1": 2.93, "0": -0.23}, "states_in_hse06": [{"charge": "+3", "unpaired_electrons": 0, "carriers": "on or beside the defect", "formation_energy_in_r2scan_ev": 3.81, "correction_included_in_hse06_ev": 2.9, "bonds_of_the_added_Au": "N at 2.05, N at 2.06, N at 2.09, N at 2.17 Å", "other_minima": [{"uncorrected_energy_over_this_in_hse06_ev": -0.17, "unpaired_electrons": 2, "carriers": "some trapped elsewhere in the film"}], "unpaired_electrons_tried_in_either_method": [0, 2], "starts": {"HSE06": 2, "r²SCAN": 18}, "largest_force_ev_per_angstrom": 0.024, "relaxed_positions_of_atoms_that_moved_over_0.15_angstrom": {"N11": [7.51, 5.5, 4.97], "N48": [8.94, 7.27, 1.72], "Si87": [8.11, 6.54, 3.49], "Si88": [8.46, 1.54, 4.58], "Au113": [8.2, 3.92, 3.79]}}, {"charge": "+2", "unpaired_electrons": 1, "carriers": "on or beside the defect", "formation_energy_in_r2scan_ev": 2.65, "correction_included_in_hse06_ev": 1.53, "bonds_of_the_added_Au": "N at 2.08, N at 2.11, N at 2.18, N at 2.44 Å", "atoms_with_most_spin": [{"atom": "Au113", "spin": 0.34}, {"atom": "N18", "spin": 0.21, "from_the_added_atom_angstrom": 2.2, "bonds": "Si at 1.79, Si at 1.80, Si at 1.80, Au at 2.18 Å"}, {"atom": "N21", "spin": 0.18, "from_the_added_atom_angstrom": 2.4, "bonds": "Si at 1.75, Si at 1.81, Si at 1.90, Au at 2.44 Å"}], "unpaired_electrons_tried_in_either_method": [1], "starts": {"HSE06": 1, "r²SCAN": 17}, "largest_force_ev_per_angstrom": 0.042, "relaxed_positions_of_atoms_that_moved_over_0.15_angstrom": {"Si87": [8.07, 6.5, 3.54], "Si88": [8.49, 1.58, 4.58], "Au113": [7.98, 3.85, 3.83]}}, {"charge": "+1", "unpaired_electrons": 0, "carriers": "on or beside the defect", "lowest_of_the_charges_tried_at_fermi_levels": "below 2.61 eV", "formation_energy_in_r2scan_ev": 2.0, "correction_included_in_hse06_ev": 0.56, "bonds_of_the_added_Au": "N at 2.08, N at 2.15, N at 2.29, Si at 2.35 Å", "unpaired_electrons_tried_in_either_method": [0, 2], "starts": {"HSE06": 1, "r²SCAN": 11}, "largest_force_ev_per_angstrom": 0.014, "relaxed_positions_of_atoms_that_moved_over_0.15_angstrom": {"N2": [6.78, 1.15, 4.64], "N18": [7.19, 5.46, 2.38], "N21": [10.01, 2.74, 4.88], "Si87": [8.04, 6.45, 3.58], "Si88": [8.49, 1.67, 4.59], "Au113": [7.73, 3.75, 3.8]}}, {"charge": "0", "unpaired_electrons": 1, "carriers": "on or beside the defect", "formation_energy_in_r2scan_ev": 4.03, "bonds_of_the_added_Au": "N at 2.24, Si at 2.29, N at 2.29, N at 2.47 Å", "atoms_with_most_spin": [{"atom": "Au113", "spin": 0.35}, {"atom": "N9", "spin": 0.17, "from_the_added_atom_angstrom": 2.3, "bonds": "Si at 1.77, Si at 1.78, Si at 1.91, Au at 2.29 Å"}, {"atom": "Si88", "spin": 0.1, "from_the_added_atom_angstrom": 2.3, "bonds": "N at 1.81, N at 1.81, N at 1.91, N at 1.91, N at 2.00, Au at 2.29 Å"}], "unpaired_electrons_tried_in_either_method": [1], "starts": {"HSE06": 1, "r²SCAN": 12}, "largest_force_ev_per_angstrom": 0.029, "relaxed_positions_of_atoms_that_moved_over_0.15_angstrom": {"N2": [6.78, 1.0, 4.6], "N9": [8.6, 2.03, 2.67], "N11": [7.35, 5.76, 5.17], "N18": [7.21, 5.44, 2.46], "Si87": [8.01, 6.45, 3.69], "Au113": [7.53, 3.69, 3.83]}}, {"charge": "−1", "unpaired_electrons": 0, "carriers": "on or beside the defect", "lowest_of_the_charges_tried_at_fermi_levels": "above 2.61 eV", "formation_energy_in_r2scan_ev": 5.9, "correction_included_in_hse06_ev": -0.16, "bonds_of_the_added_Au": "N at 2.23, Si at 2.24 Å", "unpaired_electrons_tried_in_either_method": [0], "starts": {"HSE06": 1, "r²SCAN": 15}, "largest_force_ev_per_angstrom": 0.036, "relaxed_positions_of_atoms_that_moved_over_0.15_angstrom": {"N2": [6.78, 0.9, 4.57], "N9": [8.74, 1.76, 2.61], "N11": [7.32, 5.89, 5.25], "N16": [10.69, 9.08, 2.78], "N18": [7.2, 5.45, 2.49], "N21": [10.05, 2.8, 4.84], "N25": [8.13, 10.03, 1.88], "Si81": [9.55, 10.45, 2.95], "Si87": [7.99, 6.45, 3.74], "Au113": [7.47, 3.72, 3.87]}}]}